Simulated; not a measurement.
{"subject": "Segregation of Cu in place of Co to the coincidence interface of B20 CoSi(001) with Ti-terminated TiN(111)", "series": ["Guests in place of Co at the coincidence interface of B20 CoSi(001) with Ti-terminated TiN(111), in which the guest changes", "Cu in place of Co at the interfaces of CoSi (B20), in which the other material or the faces that meet changes"], "method": "Plane-wave PAW r²SCAN, at a cutoff of 510 eV, with no spin–orbit coupling, zero-point energy or entropy. The periodic cell has 249 sites and one guest for every 1.15 nm² of the interface, 8.8 Å from its images. Its size is fixed, and its second interface, whose atoms are held, is 13.7 Å away across the CoSi. The learned potential PET-MAD proposed forms at the interface from 82 starts. r²SCAN relaxed 7 of those forms, mostly the likeliest to be lowest. The perfect crystal, in a cell of 128 sites, was searched likewise. Throughout, the perfect crystal included, the guest replaces one Co atom. It may prefer another sort of site, which isn't compared here. A guest beside a vacancy wasn't tried, and a large one may lie lower there. Nor was it tried on the sites of the TiN or inside that, where it may lie lower. Relaxations ran to 0.015 eV/Å, looser than the program's default, on 3 k-points with a Gaussian smearing of 0.25 eV. Each energy is a single point on 22 k-points, at a smearing of 0.15 eV, with a search for lower electronic states, extrapolated to no smearing. In those the program solves a few k-points and interpolates to the rest, which isn't its default, and the search's trials take a coarser mesh. The other cells' meshes are about as dense. The other methods are such single points on r²SCAN's lowest structures, scaled to their own volume of CoSi: PBEsol (480 eV, lengths × 1.0007) and RPBE (480 eV, lengths × 1.0174). Neighbours are an element's atoms up to 1.25 times as far as its nearest. A segregation energy is a form's energy less that of the guest's lowest form in the perfect crystal, so a negative one means that the interface binds it. Whether the guest would dissolve or precipitate isn't tested.", "known_errors": "In our tests on 6 cases at interfaces, twice the area moved the lowest segregation energy by 0.04 eV on average (8% of the mean size, and at most 0.11 eV), and the change in the work of separation by 0.07 eV on average (8% of the mean size, and at most 0.18 eV). Harder searches on other potentials found a form over 0.05 eV lower, in the bulk or at the interface, in none of 20 random cases, and on the faces in 4 of 20. None of those tests had a compound wire or SiO2. ", "lab_check": "Too few measurements could be compared to pass or fail our segregation energies at interfaces. Against the only one, a loosely measured enthalpy at Al's interface with Al₂O₃, r²SCAN bound the guest too weakly, by 57% of the measured size.", "clean_interface": {"method": "r²SCAN", "surface_cells_of_wire_and_partner": [6, 15], "angle_between_their_shortest_lattice_vectors_deg": 0.0, "wire_strain_percent": 0, "partner_principal_strains_percent": [1.5, -2.4], "wire_thickness_A": 13.7, "partner_thickness_A": 9.4, "wire_atoms_in_a_full_layer": 24, "wire_atoms_added_at_the_interface": 0, "wires_outer_layers": [{"atoms": 24, "spacing_from_the_partners_first_layer_A": 2.4}], "pairs_across_the_interface": {"Co-N": {"shortest_A": 3.25}, "Co-Ti": {"shortest_A": 2.31, "within_3.43_A": {"pairs_per_nm2": 25.2, "mean_A": 2.88}}, "Si-N": {"shortest_A": 3.25}, "Si-Ti": {"shortest_A": 2.39, "within_3.25_A": {"pairs_per_nm2": 22.6, "mean_A": 2.79}}}, "work_of_separation_J_m2": 3.92, "work_of_parting_one_layer_within_the_wire_J_m2": 3.14, "doubts": ["Some of these results are doubtful; see the notes after them."], "found_by": "learned potentials' searches over translations and the number of the wire's formula units, with the lowest forms relaxed in r²SCAN. The orientation and termination were chosen, and the interface was kept sharp.", "notes_on_the_results": {"doubts": ["It has an electronic state 0.20 eV a cell below the one in which it was relaxed."]}}, "doubts": ["Some of these results are doubtful; see the notes after them."], "in_the_perfect_crystal": [{"form": "in place of Co", "r²SCAN": {"site_without_the_guest": {"neighbours": "7 Si at a mean 2.35 Å and 6 Co at a mean 2.70 Å", "Voronoi_volume_A3": 10.5}, "guest_to_neighbours_A": {"Si": [2.36, 2.39, 2.39, 2.4, 2.46, 2.46, 2.46], "Co": [2.63, 2.63, 2.63, 2.69, 2.69, 2.69]}, "guest_Voronoi_volume_A3": 11.0, "largest_move_of_the_host_A": 0.1, "guest_Bader_charge_e": -0.14, "guest_Hirshfeld_moment_muB": 0.0}, "PBEsol": {"guest_Hirshfeld_moment_muB": 0.0}, "RPBE": {"guest_Hirshfeld_moment_muB": 0.0}}], "at_the_interface": [{"form": "in place of Co, 1.7 Å from the plane (the roomiest site)", "such_places_per_nm2": 0.87, "r²SCAN": {"site_without_the_guest": {"neighbours": "6 Si at a mean 2.40 Å, 5 Co at a mean 2.75 Å and 3 Ti at a mean 3.26 Å", "Voronoi_volume_A3": 12.3}, "guest_to_neighbours_A": {"Si": [2.41, 2.42, 2.45, 2.49, 2.64, 2.64], "Co": [2.57, 2.69, 2.77, 2.94, 3.0], "Ti": [2.85, 3.14, 3.35]}, "guest_Voronoi_volume_A3": 13.2, "largest_move_of_the_host_A": 0.28, "guest_Bader_charge_e": -0.12, "guest_Hirshfeld_moment_muB": 0.0, "segregation_energy_eV": -0.56}, "PBEsol": {"guest_Hirshfeld_moment_muB": 0.0}, "RPBE": {"guest_Hirshfeld_moment_muB": 0.0}}, {"form": "in place of Co, 1.9 Å from the plane", "such_places_per_nm2": 0.87, "r²SCAN": {"site_without_the_guest": {"neighbours": "6 Si at a mean 2.37 Å, 5 Co at a mean 2.68 Å and 2 Ti at a mean 3.25 Å", "Voronoi_volume_A3": 11.7}, "guest_to_neighbours_A": {"Si": [2.39, 2.39, 2.44, 2.46, 2.48, 2.51], "Co": [2.52, 2.56, 2.73, 2.78, 2.87], "Ti": [2.9, 3.47]}, "guest_Voronoi_volume_A3": 12.3, "largest_move_of_the_host_A": 0.17, "guest_Bader_charge_e": -0.16, "guest_Hirshfeld_moment_muB": 0.0, "segregation_energy_eV": -0.38}}, {"form": "in place of Co, 0.9 Å from the plane", "such_places_per_nm2": 0.87, "r²SCAN": {"site_without_the_guest": {"neighbours": "5 Si at a mean 2.35 Å, 3 Ti at a mean 2.68 Å and 3 Co at a mean 2.72 Å", "Voronoi_volume_A3": 11.6}, "guest_to_neighbours_A": {"Si": [2.31, 2.32, 2.42, 2.43, 2.63], "Ti": [2.55, 2.6, 3.0], "Co": [2.57, 2.6, 2.75]}, "guest_Voronoi_volume_A3": 12.1, "largest_move_of_the_host_A": 0.14, "guest_Bader_charge_e": -0.7, "guest_Hirshfeld_moment_muB": 0.01, "segregation_energy_eV": -0.38}}, {"form": "in place of Co, 0.9 Å from the plane", "such_places_per_nm2": 0.87, "r²SCAN": {"site_without_the_guest": {"neighbours": "5 Si at a mean 2.38 Å, 2 Ti at a mean 2.49 Å and 3 Co at a mean 2.69 Å", "Voronoi_volume_A3": 11.7}, "guest_to_neighbours_A": {"Si": [2.26, 2.37, 2.46, 2.53, 2.58], "Ti": [2.54, 2.6, 3.17], "Co": [2.57, 2.64, 2.69]}, "guest_Voronoi_volume_A3": 12.3, "largest_move_of_the_host_A": 0.09, "guest_Bader_charge_e": -0.66, "guest_Hirshfeld_moment_muB": 0.0, "segregation_energy_eV": -0.34}}, {"form": "in place of Co, 1.0 Å from the plane", "such_places_per_nm2": 0.87, "r²SCAN": {"site_without_the_guest": {"neighbours": "5 Si at a mean 2.33 Å, 2 Ti at a mean 2.62 Å and 3 Co at a mean 2.66 Å", "Voronoi_volume_A3": 11.6}, "guest_to_neighbours_A": {"Si": [2.33, 2.35, 2.38, 2.47, 2.48], "Ti": [2.46, 2.88, 2.92], "Co": [2.51, 2.53, 2.76]}, "guest_Voronoi_volume_A3": 12.1, "largest_move_of_the_host_A": 0.13, "guest_Bader_charge_e": -0.62, "guest_Hirshfeld_moment_muB": 0.0, "segregation_energy_eV": -0.33}}, {"form": "in place of Co, 1.0 Å from the plane", "such_places_per_nm2": 0.87, "r²SCAN": {"site_without_the_guest": {"neighbours": "5 Si at a mean 2.33 Å, 2 Ti at a mean 2.61 Å and 3 Co at a mean 2.64 Å", "Voronoi_volume_A3": 11.6}, "guest_to_neighbours_A": {"Si": [2.24, 2.38, 2.39, 2.44, 2.56], "Ti": [2.47, 2.85, 3.0], "Co": [2.53, 2.6, 2.61]}, "guest_Voronoi_volume_A3": 12.1, "largest_move_of_the_host_A": 0.12, "guest_Bader_charge_e": -0.63, "guest_Hirshfeld_moment_muB": 0.0, "segregation_energy_eV": -0.31}}, {"form": "in place of Co, 3.2 Å from the plane (the tightest site)", "such_places_per_nm2": 0.87, "r²SCAN": {"site_without_the_guest": {"neighbours": "7 Si at a mean 2.33 Å and 6 Co at a mean 2.68 Å", "Voronoi_volume_A3": 10.3}, "guest_to_neighbours_A": {"Si": [2.35, 2.38, 2.38, 2.39, 2.42, 2.43, 2.48], "Co": [2.57, 2.59, 2.63, 2.66, 2.69, 2.75]}, "guest_Voronoi_volume_A3": 10.8, "largest_move_of_the_host_A": 0.1, "guest_Bader_charge_e": -0.22, "guest_Hirshfeld_moment_muB": 0.0, "segregation_energy_eV": 0.11}}], "lowest_form": {"segregation_energy_eV": {"r²SCAN": -0.56, "PBEsol": -0.59, "RPBE": -0.63}, "agreement": "The methods agree on the sign. In r²SCAN, PBEsol and RPBE the interface binds the guest. They span 0.07 eV, or 11% of the largest."}, "cohesion": {"method": "The cell is parted between its two materials by 13 Å of vacuum, with a dipole correction, and relaxed. The change in the work of separation is the guest's energy on the faces less that in its lowest form at the interface (Rice and Wang's measure), so a positive one strengthens it and a negative one embrittles it. This is ideal brittle parting, with no plasticity, and it matters only as far as the guest gathers there. r²SCAN relaxed 4 forms on the faces, all but one from the potential. The two materials stay joined at the cell's second interface.", "lab_check": "This sort missed its lab check, of the sign of a guest's effect on adhesion. With the guest in the lowest form that counted on either face, r²SCAN (in some cases r²SCAN+rVV10) had the right sign in 12 of 13 cases where it lowers a measured adhesion, and in 6 of 11 where it raises one (3 of 11 before we found values on oxides' faces unsound, and stopped counting them). With the guest kept on the wire's face those were 9 of 13 and 9 of 11. Most of the measurements are loose, and a bare face can be far more reactive than a real one.", "doubts": ["Some of these results are doubtful; see the notes after them."], "with_the_guest_on_the_face_of_the_wire": {"form": "in place of Co, in the outermost plane of the face of CoSi", "r²SCAN": {"site_without_the_guest": {"neighbours": "5 Si at a mean 2.31 Å and 3 Co at a mean 2.67 Å"}, "guest_to_neighbours_A": {"Si": [2.3, 2.35, 2.39, 2.45, 2.47], "Co": [2.62, 2.66, 2.69]}, "largest_move_of_the_host_A": 0.08, "guest_Bader_charge_e": -0.2, "guest_Hirshfeld_moment_muB": 0.01, "change_in_work_function_eV": 0.0, "segregation_energy_eV": -0.91}, "PBEsol": {"guest_Hirshfeld_moment_muB": 0.0}, "RPBE": {"guest_Hirshfeld_moment_muB": 0.0}, "change_in_work_of_separation_eV_per_guest": {"r²SCAN": -0.35, "PBEsol": -0.45, "RPBE": -0.34}, "at_this_coverage": {"r²SCAN": {"J_m2": -0.05, "percent_of_the_clean_work": -1.2}}, "agreement": "The methods agree on the sign. In r²SCAN, PBEsol and RPBE it lowers the work of separation of the interface. They span 0.11 eV, or 24% of the largest."}, "with_the_guest_on_the_face_of_the_other_material": {"form": "1.9 Å beyond the outermost plane of the face of TiN, with one Co site left empty on the other face", "r²SCAN": {"site_without_the_guest": {"neighbours": "5 Si at a mean 2.30 Å and 3 Co at a mean 2.67 Å"}, "guest_to_neighbours_A": {"Ti": [2.54, 2.56, 2.56], "N": [3.43, 3.43, 3.51]}, "largest_move_of_the_host_A": 0.17, "guest_Bader_charge_e": -0.74, "guest_Hirshfeld_moment_muB": 0.05, "change_in_work_function_eV": -0.2, "segregation_energy_eV": -0.02}, "PBEsol": {"guest_Hirshfeld_moment_muB": 0.09}, "RPBE": {"guest_Hirshfeld_moment_muB": 0.09}, "change_in_work_of_separation_eV_per_guest": {"r²SCAN": 0.54, "PBEsol": 0.35, "RPBE": 0.12}, "at_this_coverage": {"r²SCAN": {"J_m2": 0.08, "percent_of_the_clean_work": 1.9}}, "agreement": "The methods agree on the sign. In r²SCAN, PBEsol and RPBE it raises the work of this parting, which isn't the easiest. They span 0.42 eV, or 78% of the largest."}, "notes_on_the_results": {"doubts": ["In r²SCAN, PBEsol and RPBE, on the faces, the cell without the guest is magnetic, and the guest can change its moments.", "The clean CoSi parts more easily within itself, so this isn't where the joint would break, and its own atoms may also gain by staying on the other face."]}}, "structure": {"about": "The lowest form at the interface, relaxed in r²SCAN, in Å, from the guest outwards. The interface is normal to z.", "cell": [[8.764, 0.0, 0.0], [-4.382, 13.147, 0.0], [-0.73, 0.115, 23.059]], "atoms": "Cu 0.00 0.00 0.00; Si 2.34 0.08 0.55; Si -2.38 0.10 0.43; Si 0.89 2.27 0.21; Si -1.32 -1.30 -1.66; Co -1.36 -2.12 0.53; Si 0.90 -2.46 0.32; Si 0.00 0.85 -2.50; Co -1.43 2.23 0.42; Co 2.07 0.94 -1.58; Ti 1.03 -0.89 2.50; Co -2.21 0.89 -1.73; Co 0.87 -1.26 -2.58; Ti -0.43 1.79 2.55; Ti -1.87 -0.85 2.64; Si 2.95 -1.34 -1.65; Si -1.32 3.04 -1.78; Co 3.13 -2.24 0.57; Co 3.22 2.23 0.41; N 1.01 0.91 3.70; Ti 2.43 1.80 2.56; N -0.44 -1.71 3.73; Si -3.52 -2.17 -0.14; Co 0.88 3.09 -2.64; Si -3.53 2.23 -0.43; N -1.92 0.95 3.67; Si 0.02 -3.50 -2.42; Ti -0.47 -3.45 2.52; Co -0.01 4.32 -0.38; Co 4.32 -0.03 -0.46; Co 2.13 -3.47 -1.55; Co -2.22 -3.48 -1.62; Si 2.19 0.04 -3.89; Si -2.18 0.02 -3.92; Ti -3.36 1.82 2.39; Co -3.49 -1.28 -2.56; Co 0.00 -4.50 -0.30; Co -1.30 -2.21 -3.82; Si 2.99 3.03 -1.81; Co -1.31 2.17 -3.91; Ti 3.95 -0.79 2.48; N 2.48 -1.64 3.73; Co -0.04 0.00 -4.78; Si 2.27 4.33 0.30; Si -2.37 4.30 0.27; Ti -0.44 0.07 4.91; Ti 2.45 -3.37 2.65; Si -2.14 -4.44 0.48; N -0.43 3.54 3.64; Si -4.39 0.85 -2.56; Si 2.27 -4.62 0.50; Ti 0.98 4.50 2.45; Si 0.83 -2.15 -4.69; N -3.38 -1.67 3.67; Si 0.83 2.23 -4.76; Co 3.07 -2.21 -3.80; Co -3.49 3.10 -2.68; Co 3.06 2.16 -3.90; N 3.94 0.95 3.63; Ti 2.47 0.07 4.89; Ti -1.85 4.50 2.60; Ti 0.99 -2.54 4.94; N 2.46 3.61 3.61; Ti 1.00 2.73 4.88; N 0.99 -4.31 3.70; Si 0.01 5.23 -2.54; Ti -1.92 2.69 4.84; Ti -1.93 -2.57 4.91; Ti -3.38 0.09 4.89; Co 2.13 5.31 -1.74; N -1.92 -4.27 3.73; Co -2.22 5.27 -1.77; N -3.37 3.58 3.58; Si -1.35 -5.72 -1.71; Si 4.39 -3.51 -2.43; Si -2.18 -4.33 -3.86; Si 2.21 -4.34 -3.86; Co -4.43 4.34 -0.60; Co 0.90 -5.66 -2.57; Co 4.40 -4.47 -0.30; N 1.01 -0.80 6.15; Si -2.17 4.41 -3.97; Si 2.19 4.42 -3.96; Si -1.36 -1.33 -6.06; Si -3.56 2.22 -4.78; N -0.46 1.83 6.11; Co 4.33 -0.01 -4.77; Co -0.04 -4.39 -4.73; Co -1.32 6.33 0.44; Co 2.16 0.91 -6.06; Co -0.03 4.37 -4.81; N -1.93 -0.81 6.16; Co -2.24 0.91 -6.07; Ti 0.99 -6.01 2.40; Si 0.89 6.52 -0.10; Si 3.06 -5.74 -1.70; Ti 3.95 -2.54 4.91; Ti -1.92 -5.99 2.56; Ti 5.39 -3.39 2.48; N 2.48 1.84 6.10; N 3.92 -4.26 3.69; Si 3.02 -1.33 -6.07; Si 0.02 0.87 -6.92; Ti -4.84 4.45 2.36; Si -1.35 3.05 -6.15; N -0.46 -3.45 6.16; Co 0.90 -1.27 -6.93; Ti -0.45 -5.19 4.89; N -3.38 1.83 6.10; Ti -0.46 5.33 4.85; Co 2.16 -3.48 -6.01; N 0.99 6.23 3.63; Co -2.23 -3.47 -6.00; Si -4.37 5.26 -2.63; Si 5.21 -2.16 -4.68; Ti -4.82 2.72 4.80; N 3.94 -0.81 6.15; Si -3.51 6.52 -0.31; N 2.47 -3.44 6.17; Ti 1.02 0.95 7.35; N -1.93 6.27 3.64; Si 3.02 3.05 -6.16; Ti 3.89 -5.97 2.47; Ti 2.46 -5.19 4.89; Ti -0.46 -1.67 7.42; N 1.00 4.47 6.09; Ti -1.93 0.94 7.37; Si 0.03 -3.52 -6.85; Co 0.89 3.10 -7.02; Co -1.31 -6.57 -3.88; Co 4.34 -4.39 -4.73; N -1.93 4.46 6.09; N -3.38 -3.44 6.17; Co -3.51 -1.27 -6.92; Co -4.43 4.37 -4.83; Ti -3.39 5.33 4.82; Ti 2.46 -1.70 7.38; Si 0.85 -6.53 -4.73; Co 5.27 -5.66 -2.57; Ti -0.47 3.59 7.35; Co 3.08 -6.58 -3.87; Si -4.38 0.86 -6.94; Co 2.15 5.29 -6.09; Ti -3.37 -1.70 7.45; Co -2.23 5.29 -6.09; Co -3.50 3.10 -7.03; Si -1.35 -5.72 -6.09; Ti 2.45 3.57 7.30; Co -1.29 -2.20 -8.15; Co -5.63 6.44 0.44; Si -2.19 0.04 -8.28; N -0.46 0.07 8.58; Ti 1.00 -4.32 7.41; Si 2.22 0.03 -8.36; Co -1.28 2.18 -8.28; N -4.84 6.22 3.62; N 1.00 -6.07 6.12; Si 0.02 5.23 -6.96; Ti -1.93 -4.31 7.43; Ti -3.36 3.56 7.34; N -1.93 -6.06 6.13; Ti -4.84 0.95 7.36; Si 4.39 -3.53 -6.86; Si 3.03 -5.72 -6.10; N 2.46 0.12 8.56; Ti 5.37 -5.17 4.88; N -4.84 4.46 6.07; N 1.02 2.73 8.51; Co 0.89 -5.67 -6.95; Co 3.08 -2.20 -8.19; N 1.03 -2.52 8.62; Co 0.00 0.00 -9.11; Co 3.08 2.17 -8.30; N -1.93 2.69 8.58; N -1.91 -2.55 8.68; N -3.37 0.07 8.63; Si 0.88 -2.16 -9.04; Ti 3.93 -4.30 7.43; N 3.92 -6.06 6.13; Si 0.88 2.22 -9.18; Si -2.17 -4.36 -8.19; Ti -6.29 5.33 4.81; Si 5.22 -6.54 -4.72; Si 2.21 -4.34 -8.29; Ti 1.01 6.20 7.36; Si -2.17 4.41 -8.39; Si 2.22 4.41 -8.39; Si -4.36 5.23 -6.96; Ti -0.42 1.89 9.61; Ti 1.01 -0.76 9.72; Ti -1.94 6.20 7.37; N 3.92 -2.59 8.64; Co -0.02 -4.38 -9.04; N -0.46 5.29 8.53; Ti -1.90 -0.79 9.86; Si -3.57 2.24 -9.17; N -0.47 -5.25 8.61; N -4.84 2.65 8.53; Co 4.32 -0.04 -9.20; Co -0.02 4.37 -9.21; Ti 2.46 1.91 9.76; Ti -0.40 -3.47 9.65; N 2.45 -5.21 8.62; Co 5.26 -5.68 -6.94; Ti 3.89 -0.78 9.70; Ti -3.38 1.81 9.79; Si -1.34 -1.33 -10.40; Si 5.19 -2.14 -9.01; N -3.39 5.28 8.56; Co -1.28 -6.59 -8.25; Co -2.23 0.92 -10.39; Ti 2.44 -3.48 9.79; Ti 1.00 4.47 9.74; Ti -4.85 6.21 7.36; Co 2.17 0.93 -10.62; Ti -1.92 4.42 9.76; Co 4.33 -4.41 -9.08; Ti -3.38 -3.43 9.89; Co 3.09 -6.59 -8.25; Co -2.24 -3.45 -10.22; Co -4.43 4.38 -9.25; Co 2.20 -3.41 -10.44; Si -1.33 3.06 -10.71; Si 0.87 -6.51 -9.12; Si -0.10 0.79 -11.24; Co 0.76 -1.36 -11.24; N 5.39 -5.20 8.62; Si 3.07 -1.30 -10.93; Ti 0.97 -6.16 9.77; Si -0.17 -3.41 -11.08; Ti -4.86 4.39 9.59; Ti -1.93 -6.12 9.85; Si 3.05 3.17 -10.92; Co -3.36 -1.32 -11.22; Co 0.82 3.05 -11.39; N -6.31 5.33 8.54; Si -1.32 -5.63 -10.51; Co 2.19 5.37 -10.51; Co -2.18 5.37 -10.52; Ti 3.92 -6.13 9.68; Si -4.29 0.84 -11.32; Co -3.47 3.16 -11.39; Si 5.23 -6.53 -9.11; Si 4.46 -3.41 -11.11; Si 3.08 -5.62 -10.72; Si 0.05 5.35 -11.30; Co 0.88 -5.44 -11.26; Si -4.33 5.48 -11.31; Co 5.34 -5.53 -11.25"}, "notes_on_the_results": {"doubts": ["r²SCAN gives CoSi moments here that are probably that functional's error, and which have moved its values at such interfaces by up to about 30%. So the other methods are the better guide.", "In r²SCAN, at the interface, the cell without the guest is magnetic, which may be an artefact."]}, "run_times": ["relaxations with the learned potential PET-MAD, which propose the guest's sites, 3 runs (128 to 249 atoms): 69 to 571 s each on 16 vCPUs (AMD EPYC, Intel Xeon).", "r²SCAN relaxation, 2 runs (128 atoms): 131 to 341 s each on 8 vCPUs (AMD EPYC, Intel Xeon).", "r²SCAN single point, with a search for lower electronic states, in the DFT code, 3 runs (128 to 249 atoms): 32 to 314 s each on one H200.", "r²SCAN single point, with a search for lower electronic states, in the DFT code (128 atoms): 702 s on 16 vCPUs (Intel Xeon).", "PBEsol stresses of the perfect crystal, for its lattice, in the DFT code (8 atoms): 11 s on 16 vCPUs (AMD EPYC).", "PBEsol single point, with a search for lower electronic states, in the DFT code (128 atoms): 295 s on 16 vCPUs (Intel Xeon).", "PBEsol single point, with a search for lower electronic states, in the DFT code, 3 runs (128 to 249 atoms): 21 to 77 s each on one H200.", "RPBE stresses of the perfect crystal, for its lattice, in the DFT code (8 atoms): 11 s on 16 vCPUs (AMD EPYC).", "RPBE single point, with a search for lower electronic states, in the DFT code (128 atoms): 391 s on 16 vCPUs (Intel Xeon).", "RPBE single point, with a search for lower electronic states, in the DFT code, 5 runs (128 to 249 atoms): 24 to 98 s each on one H100.", "r²SCAN relaxation, 2 runs (249 atoms): 16 to 61 s each on one H200.", "r²SCAN relaxation, 8 runs (249 atoms): 277 to 898 s each on 16 vCPUs (AMD EPYC, Intel Xeon).", "r²SCAN single point, with a search for lower electronic states, in the DFT code, in which at least one calculation stopped for want of memory, 7 runs: 404 to 1,273 s each on 32 vCPUs (AMD EPYC, Intel Xeon).", "r²SCAN single point, with a search for lower electronic states, in the DFT code, 10 runs (249 atoms): 100 to 289 s each on one H100.", "PBEsol single point, with a search for lower electronic states, in the DFT code, 4 runs (249 atoms): 33 to 97 s each on one H100.", "RPBE single point, with a search for lower electronic states, in the DFT code, 2 runs (249 atoms): 40 to 80 s each on one H200.", "r²SCAN relaxation, 5 runs (249 atoms): 50 to 71 s each on one H100."]}